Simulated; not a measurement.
{"formula": "BaCaZr2O6", "space_group": "Imm2", "property": "band gap", "method": {"name": "HSE06, without phonons or spin–orbit coupling, but for the values that name the coupling", "program": "dft"}, "notes": ["Coordinates of k are in the reciprocal axes of the conventional cell."], "caution": "The crystal's structure or ground state is in some doubt; see the notes after the results.", "values": {"band_gap_eV": 5.25, "gap_type": "indirect", "valence_top_at": "zone-boundary point k = (0, 1, 0)", "conduction_bottom_at": "Γ", "least_direct_gap_eV": 5.31, "least_direct_gap_at": "Γ", "band_gap_with_spin_orbit_eV": 5.24}, "structure": {"cell": {"a": 5.873, "b": 8.176, "c": 5.823}, "sites": [["Ba", "2a", 0, 0, 0], ["Ca", "2b", 0, 0.5, 0.0279], ["Zr", "4d", 0, 0.2506, 0.5037], ["O", "2a", 0, 0, 0.4438], ["O", "2b", 0, 0.5, 0.6095], ["O", "8e", 0.2332, 0.2955, 0.2328]], "relaxed_in": "r²SCAN", "starting_structure": "a calculated one from the Materials Project"}, "ground_state": {"method": "r²SCAN", "program": "dft", "energy_above_hull_meV_per_atom": 44, "band_gap_eV": 4.26, "magnetic_order": "none"}, "notes_on_the_results": {"notes": ["The gap with spin–orbit coupling is HSE06's, less the 0.01 eV that the coupling takes from the gap in r²SCAN on this structure.", "The remaining notes are on the crystal's structure and ground state.", "Learned potentials relaxed some other structures of this formula and put them higher, and DFT didn't calculate them, so one may still be lower."], "on_the_method": {"known_error": "In our tests on crystals other than halides to which it gave 4 to 6 eV, HSE06 missed 14 measured band gaps by 0.4 eV on average, nearly always too narrow, and 28 edges of absorption by as much, either way."}}, "run_times": {"this_property": ["HSE06 single point with band energies (10 atoms, 48 k-points, bands at 3 k-points): 17 s on 16 vCPUs (AMD EPYC).", "r²SCAN+SOC single point with band energies (10 atoms, 4×4×4 k-mesh, with a search for the band edges over many further k-points): 27 s on 16 vCPUs (AMD EPYC).", "Together these used 12 vCPU-minutes.", "Of these, the runs added for a study of the band edges with spin–orbit coupling (methods run: r²SCAN+SOC) used 7.2 vCPU-minutes.", "A calculation may also rest on runs that weren't added for it."]}}